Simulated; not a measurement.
{"formula": "Fe3Ni2", "space_group": "Immm", "property": "magnetocrystalline anisotropy and orbital moments", "method": {"name": "r²SCAN with spin–orbit coupling, in the projected form, by second variation, summed by tetrahedra", "program": "dft", "known_error": "On 20 ferromagnetic metals in our tests, given their measured structures and orders, it had the measured easy direction for 16 and the anisotropy constant within a factor of two for 10, but another order can reverse its sign. r²SCAN has no unique form for spins that can tilt. On 60 random magnets with small cells, in the DFT code but with smearing, older PAW data and coarser k-meshes, the spin–orbit part in its multicollinear form, which we trust less, differed from the projected form's by a median of 21%, and had the other sign for 6. In the projected form, second variation came within 10% of self-consistent runs for 56 of the 58 of those that had both."}, "notes": ["The anisotropy field is 2K/M, the magnetic hardness is √(K/μ₀M²), and the bound on the energy product is for a coercivity as large as that field.", "The anisotropy is for 0 K, and includes the dipolar energy. We haven't tested the orbital moments against measurements.", "An element's sites are numbered as they come in the structure.", "The remaining notes are on the crystal's structure and ground state.", "r²SCAN puts the magnetic metals Cr, Fe and Co too low in energy beside many of their compounds, so one that has been made can seem unstable, most of all where that element is among its competing phases.", "r²SCAN can give a metal moments that are too large, or that the real one lacks, and can choose the wrong order."], "caution": "The crystal's structure or ground state is in some doubt; see the notes after the results.", "structure": {"cell": {"a": 2.568, "b": 3.358, "c": 13.245}, "sites": [["Fe", "2a", 0, 0, 0], ["Fe", "4i", 0, 0, 0.1987], ["Ni", "4i", 0, 0, 0.4018]], "relaxed_in": "r²SCAN", "starting_structure": "a calculated one from the Alexandria database"}, "values": {"anisotropy_constant_MJ_per_m3": 0.061, "anisotropy_energy_meV_per_magnetic_atom": 0.0044, "easy_axis": "b", "hard_axis": "c", "direction_is_clear_of_the_k_point_error": true, "anisotropy_field_T": 0.074, "magnetic_hardness_parameter": 0.13, "bound_on_the_energy_product_kJ_per_m3": 118, "spin_magnetisation_T": 2.07, "orbital_moments_μB": {"spins along b": {"Fe1": 0.054, "Fe2": 0.05, "Ni": 0.056}, "spins along a": {"Fe1": 0.053, "Fe2": 0.046, "Ni": 0.049}}}, "measured": ["Measured on Ni0.4Fe0.6 (alloy, Fm-3m): magnetic anisotropy constant 0.001 MJ/m³ (single crystal, 298 K, nominal composition).", "Measured on Fe0.6Ni0.4 (alloy, L1_0, P4/mmm): saturation magnetisation 1.847 T (film).", "Measured on Fe0.6Ni0.4 (alloy, L1_0, P4/mmm): saturation magnetisation 1.847 T (film, partially ordered, alternate monolayer deposition)."], "ground_state": {"method": "r²SCAN", "program": "dft", "energy_above_hull_meV_per_atom": 37, "magnetic_order": "ferromagnetic"}, "notes_on_the_results": {"notes": ["Spin–orbit coupling is added to the collinear state by second variation. In r²SCAN the spin moments within atomic spheres are Fe1 3.03, Fe2 2.96, Ni 0.85 μB. The magnetic atoms are taken to be those of Fe1, Fe2 and Ni.", "The easiest direction is b. Spins along a cost 0.0044 meV per magnetic atom more, and along c, the hardest, 0.0631. The barrier between the first two is K = 0.061 MJ/m³, to within about 0.023 from the k-points and how they are summed.", "In meV per magnetic atom, the energy along a less that along b is made of +0.0153 from spin–orbit coupling in second variation with smearing, −0.0002 from removing the smearing and −0.0108 from the dipolar fields between the atoms (without a sample's shape). Half the change in each element's spin–orbit energy is Fe +0.0215, Ni −0.0065. That splits what two elements cause together equally between them, and would add up to the first part if second order were exact.", "Orbital moments are means over a site's atoms, projected on orthogonalised (Löwdin) atomic orbitals, in second variation, and positive where parallel to the atom's spin.", "The dipolar part is summed over the spin density of the run without spin–orbit coupling. It leaves out each atom's field on itself, taking an atom to be all the points that lie nearest to it. With touching spheres as the atoms, it would be −0.0105 meV per magnetic atom, in place of −0.0108.", "In its projected form, r²SCAN sees the spin density only along the direction that is being tested, so a tilt of the spins away from that direction has no exchange field.", "The finest k-mesh has 5,400 points. The directions' energies are summed on it by tetrahedra, which have no smearing but converge more slowly with the k-mesh. The density, the spin and orbital moments and the elements' shares have a Gaussian smearing of 0.1 eV. The PAW data and the cutoff, of 561 eV, are the defaults of the DFT code.", "The remaining notes are on the crystal's structure and ground state.", "Another structure of this formula, one from the Materials Project in space group P4/mmm, lies 18 meV per atom below the crystal."]}, "run_times": {"this_property": ["r²SCAN single point (5 atoms, 675 k-points, spin-polarised): 21 s on 4 vCPUs (Intel Xeon).", "NumPy and SciPy, dipolar sum over the spin density: 3 s on 4 vCPUs (Intel Xeon).", "r²SCAN single point with force-theorem magnetic anisotropy, continued from the converged state (5 atoms, 675 k-points, 5,400-point k-mesh for the non-self-consistent bands, spin-polarised): 3.1 min on 4 vCPUs (Intel Xeon).", "Together these used 14 vCPU-minutes."]}}